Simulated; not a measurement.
{"formula": "PuRh2Si2", "space_group": "I4/mmm", "property": "orbital make-up of the electronic states", "method": {"name": "r²SCAN, with Löwdin's projections of the states", "program": "our DFT code", "known_error": "In our tests on 61 crystals, our DFT code and VASP agreed within 0.05 eV on a centre and 1 point on a share nine times in ten, but another choice of orbitals often changes a share by 10 to 60% of itself, and typically moves a centre by 0.1 eV, or by 0.3 for an early metal's d and 0.7 for a metal's p."}, "notes": ["Our DFT code projects the states on free atoms' orbitals, made orthogonal by Löwdin's method, and our own script averages over energy, so counts and shares are approximate.", "A shell's centre is the mean energy of the middle 80% of its filled states, over all its element's atoms, and its marks are the means around their 10% and 90% points. Its count includes its share of the bonds, so a formally empty shell has one too.", "Energies are from the Fermi level, and states are counted down to −12 eV, or −17 for Pu 6d and Si 3p. A shell may have gaps between its marks, so its centre is a mean and needn't be a level. Weight in a distant band can pull a mark far out, and the centre too.", "In reality the 5f states of Pu are much changed by spin–orbit coupling and by correlation, which are left out, so their figures are only a rough guide.", "Densities of states are of both spins, and are converged to about 5%, except beside narrow peaks and in dips. Those at the Fermi level are averaged over about 0.1 eV, so beside a steep edge they take in its tail.", "The rest of the states lies in shells that aren't named, such as most elements' outer s, or in no orbital, as between the atoms. Most metals' empty p shells aren't projected on, so their neighbours' counts and shares take in part of that weight.", "The d shell of Pu is wide enough to take in part of the neighbours' states, so its weight in the filled states and at the Fermi level can be too high.", "The remaining notes are on the crystal's structure and ground state.", "A partly filled 5f shell has several states in r²SCAN, and a calculation can end in one that is up to 0.1 eV per atom above the lowest, with another gap and another ranking of the magnetic orders. In our tests, r²SCAN's volumes for metals with moments on plutonium ran from 6% too small to 10% too large.", "The ground state's moments on plutonium are the spins alone, without the orbital moments that spin–orbit coupling brings. The real moments on plutonium, and their order, may be quite different, and in many such metals they vanish.", "DFT can miss strong correlation in the 5f bands of plutonium, so the real states at the Fermi level may be quite different.", "r²SCAN can give a metal moments that are too large, or that the real one lacks, and can choose the wrong order."], "values": {"filled_shells": {"Pu 6d": {"electrons_per_atom": 2.5, "centre_eV": -3.49, "lower_mark_eV": -9.0, "upper_mark_eV": -0.4}, "Pu 5f": {"electrons_per_atom": 5.3, "centre_eV": -1.0, "lower_mark_eV": -2.1, "upper_mark_eV": -0.4}, "Rh 4d": {"electrons_per_atom": 8.3, "centre_eV": -3.29, "lower_mark_eV": -5.5, "upper_mark_eV": -1.5}, "Si 3p": {"electrons_per_atom": 2.6, "centre_eV": -3.77, "lower_mark_eV": -6.2, "upper_mark_eV": -0.9}}, "states_at_the_fermi_level_per_eV_per_atom": 0.52, "mean_states_per_eV_per_atom_in_ranges_from_the_fermi_level": {"−1.5 to 0 eV": 1.09, "−0.3 to 0 eV": 0.61, "0 to 0.3 eV": 0.72, "0 to 1.5 eV": 0.69}, "shares_at_the_fermi_level_percent": {"Pu 5f": 53, "Pu 6d": 16, "Rh 4d": 15, "Si 3p": 11, "the rest": 5}, "states_at_the_fermi_level_per_eV_per_atom_of_its_element": {"Pu 6d": 0.4, "Pu 5f": 1.37, "Rh 4d": 0.19, "Si 3p": 0.14}}, "structure": {"cell": {"a": 4.041, "c": 10.152}, "sites": [["Pu", "2a", 0, 0, 0], ["Rh", "4d", 0, 0.5, 0.25], ["Si", "4e", 0, 0, 0.3762]], "relaxed_in": "r²SCAN", "starting_structure": "a calculated one from the Materials Project"}, "ground_state": {"method": "r²SCAN", "program": "our DFT code", "energy_above_hull_meV_per_atom": 0, "magnetic_order": "antiferromagnetic"}, "notes_on_the_results": {"notes": ["Within 1.5 eV of the Fermi level the density of states, per eV and atom and averaged over about 0.1 eV, is highest (1.64) at −1.35 eV. It stays above half of that from −1.58 to −1.12 eV. Within 1.5 eV of the Fermi level it is lowest (0.48) at +0.05 eV."]}, "run_times": {"this_property": ["Our DFT code, r²SCAN single point with density of states (10 atoms, 324 k-points, 1,792-point k-mesh for the density of states, spin-polarised): 30 s on 16 vCPUs (AMD EPYC)."]}}